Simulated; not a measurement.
{"formula": "MgZnHfO4", "space_group": "Imma", "property": "relaxed structure and formation energy", "method": {"name": "r²SCAN", "program": "dft", "known_error": "On oxides and halides in our tests, it missed measured formation enthalpies by 0.07 eV per atom and volumes by 1% on average. Its competing phases and elements may have used any of our builds. Put on one zero, their energies agreed within 0.13 meV per atom in nine of ten, but about one magnetic run in fifty ended in another state."}, "notes": ["A learned potential took the relaxation's first steps, and DFT finished it. No distortion of lower symmetry was looked for, except any that an order of spins or orbitals brings, so the crystal may be unstable against one.", "The values with spin–orbit coupling rest on a further run, with no atom moved. All the others leave it out.", "The hull is built from a list of measured and predicted phases of these elements, in the same method. Most of those were relaxed by a learned potential and then loosely by DFT, which in a few left the potential's cell as it was.", "In our tests the cohesive energies of 22 transition metals missed by 0.4 eV per atom on average, and a compound carries its elements' errors in proportion.", "A label such as O1 counts that element's sites, in the structure's order.", "The formation energy is relative to hcp Mg, hcp Zn, hcp Hf and O₂ molecules.", "Our list of phases has no other structure of this formula, so none was compared.", "The gap in r²SCAN is typically 20 to 30% too narrow, by our tests."], "values": {"formation_energy_eV_per_atom": -2.887, "energy_above_hull_meV_per_atom": 59, "cohesive_energy_eV_per_atom": 5.87, "band_gap_eV": 3.91, "gap_is_direct": true, "least_direct_gap_eV": 3.91, "density_g_per_cm3": 6.78, "volume_Å3_per_atom": 11.62, "magnetic_order": "none", "formation_energy_with_spin_orbit_eV_per_atom": -2.886, "band_gap_with_spin_orbit_eV": 3.91, "least_direct_gap_with_spin_orbit_eV": 3.91, "dimensions_of_bonding": 3, "is_polar": false, "nearest_neighbours_Å": {"Zn–O": 1.99, "Hf–O": 2.06, "Mg–O": 2.09}, "neighbours": {"Mg": "6 O (4 at 2.09 and 2 at 2.13 Å) [MgO₆ octahedron, angles 85 to 95°]", "Zn": "4 O (2 at 1.99 and 2 at 2.03 Å) [ZnO₄ tetrahedron, angles 105 to 115°]", "Hf": "6 O (2 at 2.06 and 4 at 2.10 Å) [HfO₆ octahedron, angles 83 to 97°]", "O1": "1 Zn at 1.99 Å, 1 Hf at 2.06 Å and 2 Mg at 2.09 Å", "O2": "1 Zn at 2.03 Å, 2 Hf at 2.10 Å and 1 Mg at 2.13 Å"}, "shortest_distances_of_other_pairs_Å": {"Mg–Mg": 3.0, "Mg–Hf": 3.06, "Hf–Hf": 3.13, "Zn–Hf": 3.5, "Zn–Zn": 3.57, "Mg–Zn": 3.6}, "lowest_mixture_of_other_formulas": [{"formula": "HfO2", "space_group": "P2_1/c", "share_of_atoms": 0.429, "formation_energy_eV_per_atom": -3.802, "structure_is_from": "the Materials Project"}, {"formula": "MgO", "space_group": "Fm-3m", "share_of_atoms": 0.286, "formation_energy_eV_per_atom": -2.973, "structure_is_from": "the Materials Project"}, {"formula": "ZnO", "space_group": "P6_3mc", "share_of_atoms": 0.286, "formation_energy_eV_per_atom": -1.636, "structure_is_from": "the Materials Project"}], "energy_above_that_mixture_meV_per_atom": 59}, "structure": {"cell": {"a": 6.004, "b": 6.265, "c": 8.649}, "sites": [["Mg", "4c", 0.25, 0.25, 0.25], ["Zn", "4e", 0, 0.25, 0.6385], ["Hf", "4a", 0, 0, 0], ["O", "8h", 0, 0.0181, 0.2378], ["O", "8i", 0.2317, 0.25, 0.0043]], "relaxed_in": "r²SCAN", "before_relaxation": {"source": "a calculated one from the Alexandria database", "space_group": "Imma", "cell": {"a": 6.073, "b": 6.312, "c": 8.752}, "sites": [["Mg", "4c", 0.25, 0.25, 0.25], ["Zn", "4e", 0, 0.25, 0.639], ["Hf", "4a", 0, 0, 0], ["O", "8h", 0, 0.0185, 0.2361], ["O", "8i", 0.2296, 0.25, 0.004]]}}, "notes_on_the_results": {"notes": ["Through its 6 O, Mg shares edges with 2 Mg and 4 Hf, and corners with 6 Zn. Through its 4 O, Zn shares corners with 6 Mg and 6 Hf. Through its 6 O, Hf shares edges with 4 Mg and 2 Hf, and corners with 6 Zn.", "No moments survive from a start with parallel spins.", "The band gap is direct, at Γ."]}, "run_times": {"relaxation_and_ground_state": ["The learned potential PET-MAD, first guess at the structure, which DFT may not use (14 atoms): 12 s on 4 vCPUs (AMD EPYC).", "r²SCAN single point, 3 runs (14 atoms): from 9 s (48 k-points) to 15 s (6×6×6 k-mesh) on 4 vCPUs (AMD EPYC), summing to 34 s.", "r²SCAN relaxation (14 atoms, 4×4×4 k-mesh, 5 steps): 13 s on 4 vCPUs (AMD EPYC).", "r²SCAN single point with band energies, 2 runs (14 atoms, 4×4×4 k-mesh): 8 s (bands at 12 k-points) and 15 s (bands at 92 k-points) on 4 vCPUs (AMD EPYC).", "r²SCAN+SOC single point with band energies (14 atoms, 48 k-points, bands at 10 k-points): 10 s on 16 vCPUs (AMD EPYC).", "Together these used 8.1 vCPU-minutes."]}}